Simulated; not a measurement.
{"formula": "LaAgMgFeO6", "space_group": "Pc", "property": "Bader charges", "method": {"name": "r²SCAN+U (U = 2.5 eV on Fe), with Bader's analysis of the density", "program": "our DFT code", "known_error": "In our tests on over 100 crystals, our DFT code's and VASP's mean charges of an element differed by 0.01 e in the median, and by about 0.3 e at most, in perchlorates, where our DFT code's match a calculation with all the electrons."}, "notes": ["Sites are numbered by element in the order of the structure's list, and are given only where an element's atoms differ by 0.05 e or more.", "A Bader charge is not an oxidation state: in a salt it's usually smaller, and in an alloy it also counts how the atoms share the space.", "Our own script averages the atoms' charges, and gives any maximum of the density on a bond between two like atoms of a non-metal or metalloid to those atoms.", "The remaining notes are on the crystal's structure and ground state.", "In our tests on oxides, the gap in r²SCAN with a U missed measured ones by 0.5 eV on average, and was about as often too wide as too narrow.", "r²SCAN+U can choose the wrong magnetic order, or give one to a crystal that really has none."], "values": {"mean_charges_e": {"Ag": 1.14, "La": 2.17, "Mg": 1.77, "Fe": 1.95, "O": -1.17}, "charges_of_unlike_sites_e": {"O1": -1.18, "O2": -1.17, "O3": -1.22, "O4": -1.16, "O5": -1.16, "O6": -1.12}, "mean_basin_volumes_Å3": {"Ag": 13.8, "La": 17.4, "Mg": 5.2, "Fe": 7.0, "O": 12.8}}, "structure": {"cell": {"a": 5.18, "b": 5.461, "c": 9.86, "beta": 120.49}, "sites": [["Ag", "2a", 0, 0.2448, 0], ["La", "2a", 0.2398, 0.1907, 0.7511], ["Mg", "2a", 0.8108, 0.3163, 0.2603], ["Fe", "2a", 0.5161, 0.2637, 0.5011], ["O", "2a", 0.1446, 0.0615, 0.439], ["O", "2a", 0.1967, 0.476, 0.9176], ["O", "2a", 0.4775, 0.2251, 0.3087], ["O", "2a", 0.6146, 0.3138, 0.7036], ["O", "2a", 0.7799, 0.0481, 0.0858], ["O", "2a", 0.8571, 0.4831, 0.5758]], "relaxed_in": "r²SCAN+U (U = 2.5 eV on Fe)", "starting_structure": "a calculated one from the Materials Project"}, "ground_state": {"method": "r²SCAN+U", "program": "our DFT code", "energy_above_hull_meV_per_atom": 138, "magnetic_order": "antiferromagnetic"}, "run_times": {"this_property": ["Our DFT code, r²SCAN+U single point with Bader charges (40 atoms, 96 k-points, spin-polarised): 94 s on 16 vCPUs (AMD EPYC)."]}}